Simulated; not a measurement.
{"formula": "Ti3Ni3PdAs4", "space_group": "Pm", "property": "relaxed structure and formation energy", "method": {"name": "r²SCAN", "program": "dft", "known_error": "On compounds other than oxides and halides in our tests, it missed measured formation enthalpies by 0.06 eV per atom and volumes by 1.6% on average. Its competing phases and elements may have used any of our builds. Put on one zero, their energies agreed within 0.13 meV per atom in nine of ten, but about one magnetic run in fifty ended in another state."}, "notes": ["A learned potential took the relaxation's first steps, and DFT finished it. No distortion of lower symmetry was looked for, except any that an order of spins or orbitals brings, so the crystal may be unstable against one.", "The hull is built from a list of measured and predicted phases of these elements, in the same method. Most of those were relaxed by a learned potential and then loosely by DFT, which in a few left the potential's cell as it was.", "In our tests the cohesive energies of 22 transition metals missed by 0.4 eV per atom on average, and a compound carries its elements' errors in proportion.", "The states at the Fermi level are averaged over about 0.1 eV.", "A label such as Ti1 counts that element's sites, in the structure's order.", "Our list of phases has no other structure of this formula, so none was compared."], "structure": {"cell": {"a": 6.279, "b": 3.696, "c": 7.163, "beta": 90.66}, "sites": [["Ti", "1a", 0, 0, 0], ["Ti", "1a", 0.488, 0, 0.1226], ["Ti", "1b", 0.56, 0.5, 0.5029], ["Ni", "1a", 0.4011, 0, 0.7538], ["Ni", "1b", 0.1843, 0.5, 0.2487], ["Ni", "1b", 0.6463, 0.5, 0.8711], ["Pd", "1a", 0.8903, 0, 0.3847], ["As", "1a", 0.2826, 0, 0.4397], ["As", "1a", 0.7837, 0, 0.7087], ["As", "1b", 0.2689, 0.5, 0.9199], ["As", "1b", 0.7773, 0.5, 0.1765]], "relaxed_in": "r²SCAN", "before_relaxation": {"source": "a calculated one from the Open Quantum Materials Database", "space_group": "Pm", "cell": {"a": 6.274, "b": 3.721, "c": 7.236, "beta": 90.48}, "sites": [["Ti", "1a", 0, 0, 0], ["Ti", "1a", 0.487, 0, 0.1247], ["Ti", "1b", 0.5599, 0.5, 0.5016], ["Ni", "1a", 0.4016, 0, 0.7541], ["Ni", "1b", 0.1835, 0.5, 0.2501], ["Ni", "1b", 0.652, 0.5, 0.8688], ["Pd", "1a", 0.8876, 0, 0.3825], ["As", "1a", 0.2814, 0, 0.4415], ["As", "1a", 0.7893, 0, 0.7063], ["As", "1b", 0.2713, 0.5, 0.9226], ["As", "1b", 0.7767, 0.5, 0.1751]]}}, "values": {"formation_energy_eV_per_atom": -0.75, "energy_above_hull_meV_per_atom": 9, "cohesive_energy_eV_per_atom": 4.71, "band_gap_eV": 0.0, "states_at_fermi_level_per_eV_per_atom": 0.17, "unenhanced_sommerfeld_coefficient_mJ_per_K2_per_mol_of_atoms": 0.4, "density_g_per_cm3": 7.25, "volume_Å3_per_atom": 15.11, "magnetic_order": "none", "dimensions_of_bonding": 3, "is_polar": true, "nearest_neighbours_Å": {"Ni–As": 2.33, "Pd–As": 2.42, "Ti–As": 2.48}, "neighbours": {"Ti1": "5 As (1 at 2.48, 2 at 2.57 and 2 at 2.65 Å), 5 Ni (2 at 2.81, 2 at 3.03 and 1 at 3.09 Å), 1 Pd at 2.85 Å and 2 Ti at 3.18 and 3.34 Å", "Ti2": "5 As (2 at 2.62, 1 at 2.63 and 2 at 2.71 Å), 5 Ni (1 at 2.69, 2 at 2.77 and 2 at 2.81 Å), 1 Pd at 3.13 Å and 4 Ti (1 at 3.18, 2 at 3.32 and 1 at 3.34 Å) [1 more As at 3.52 Å]", "Ti3": "5 As (2 at 2.58, 1 at 2.72 and 2 at 2.74 Å), 4 Ni (1 at 2.69, 2 at 2.77 and 1 at 2.96 Å), 2 Pd at 2.91 Å and 2 Ti at 3.32 Å [1 more As at 3.52 Å]", "Ni1": "4 As (2 at 2.35, 1 at 2.36 and 1 at 2.43 Å), 2 Ni at 2.54 Å and 4 Ti (1 at 2.69, 2 at 2.77 and 1 at 3.09 Å) [NiAs₄ tetrahedron, angles 100 to 115°]", "Ni2": "4 As (2 at 2.38, 1 at 2.42 and 1 at 2.60 Å), 2 Pd at 2.80 Å and 5 Ti (4 at 2.81 and 1 at 2.96 Å) [NiAs₄ tetrahedron, angles 92 to 120°]", "Ni3": "4 As (1 at 2.33, 2 at 2.35 and 1 at 2.40 Å), 2 Ni at 2.54 Å and 5 Ti (1 at 2.69, 2 at 2.77 and 2 at 3.03 Å) [NiAs₄ tetrahedron, angles 102 to 116°]", "Pd": "4 As (1 at 2.42, 2 at 2.47 and 1 at 2.49 Å), 2 Ni at 2.80 Å and 4 Ti (1 at 2.85, 2 at 2.91 and 1 at 3.13 Å) [PdAs₄ tetrahedron, angles 97 to 120°]", "As1 and As2": "3 Ni at 2.35 to 2.43 Å, 1 Pd at 2.42 to 2.49 Å and 3 Ti at 2.48 to 2.74 Å", "As3": "4 Ni (2 at 2.35, 1 at 2.40 and 1 at 2.42 Å) and 4 Ti (2 at 2.57 and 2 at 2.71 Å)", "As4": "2 Ni at 2.33 and 2.60 Å, 2 Pd at 2.47 Å and 5 Ti (2 at 2.62, 2 at 2.65 and 1 at 2.72 Å)"}, "shortest_distances_of_other_pairs_Å": {"Pd–Pd": 3.7}, "lowest_mixture_of_other_formulas": [{"formula": "Ti3Ni4As4", "space_group": "Pm", "share_of_atoms": 0.5, "formation_energy_eV_per_atom": -0.76, "structure_is_from": "OQMD"}, {"formula": "Ti3Ni2Pd2As4", "space_group": "Pm", "share_of_atoms": 0.5, "formation_energy_eV_per_atom": -0.757, "structure_is_from": "OQMD"}], "energy_above_that_mixture_meV_per_atom": 9}, "notes_on_the_results": {"notes": ["Through its 5 As, Ti1 shares edges with 4 Ti, 5 Ni and 1 Pd, and corners with 8 Ti (Ti–As–Ti 133 to 142°), 5 Ni and 3 Pd. Through its 5 As, Ti2 shares edges with 6 Ti, 5 Ni and 1 Pd, and corners with 4 Ti (Ti–As–Ti 134 to 142°), 5 Ni and 3 Pd. Through its 5 As, Ti3 shares edges with 4 Ti, 4 Ni and 2 Pd, and corners with 4 Ti (Ti–As–Ti 133 to 137°), 6 Ni and 2 Pd. Through its 4 As, Ni1 shares edges with 4 Ti and 2 Ni, and corners with 6 Ti, 6 Ni (Ni–As–Ni 103 to 129°) and 2 Pd. Through its 4 As, Ni2 shares edges with 5 Ti and 2 Pd, and corners with 5 Ti and 8 Ni (Ni–As–Ni 102 to 129°). Through its 4 As, Ni3 shares edges with 5 Ti and 2 Ni, and corners with 5 Ti, 4 Ni (Ni–As–Ni 104 to 121°) and 4 Pd. Through its 4 As, Pd shares edges with 4 Ti and 2 Ni, and corners with 8 Ti, 6 Ni and 2 Pd (Pd–As–Pd 97°).", "The formation energy is relative to ω-Ti (lower in r²SCAN than its usual form), ferromagnetic fcc Ni, fcc Pd (ferromagnetic in r²SCAN, unlike the real metal; the moments lower that metal by about 10 meV per Pd atom) and black As (not its usual form).", "No lower state came from starting with parallel spins.", "It has no gap, as the valence and conduction bands overlap, by at least 0.27 eV."]}, "run_times": {"relaxation_and_ground_state": ["The learned potential PET-OMat, first guess at the structure, which DFT may not use (11 atoms): 7 s on 4 vCPUs (AMD EPYC).", "r²SCAN single point, 2 runs (11 atoms): 21 s (192 k-points, light settings) and 27 s (60 k-points, spin-polarised) on 4 vCPUs (AMD EPYC).", "r²SCAN single point, 3 runs (11 atoms): from 13 s (192 k-points, spin-polarised, light settings) to 20 s (512 k-points) on 16 vCPUs (AMD EPYC), summing to 47 s.", "r²SCAN relaxation (11 atoms, 216 k-points, 5 steps): 20 s on 16 vCPUs (AMD EPYC).", "r²SCAN single point with band energies, 3 runs (11 atoms, 280 k-points): from 15 s (bands at 35 k-points) to 60 s (bands at 1,222 k-points) on 16 vCPUs (AMD EPYC), summing to 1.7 min.", "Together these used 49 vCPU-minutes."]}}